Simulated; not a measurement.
{"formula": "La3AuIn2", "space_group": "P4/mmm", "property": "Mössbauer parameters", "of": {"nucleus": "197Au"}, "method": {"name": "r²SCAN", "program": "dft", "known_error": "Those of linear gold(I) were 11 to 38% too small, and those of square-planar gold(III) up to 1.9 mm/s off, most of all where the measured one is near zero. These runs use the DFT code's usual PAW data, as the ground state did."}, "notes": ["The hyperfine field rests on the calculated magnetic order, leaves out its orbital and dipolar parts, which can be as large, and isn't given as a value. It has hardly been tested at this nucleus, and may be several times off.", "Spin–orbit coupling is left out, which can move the gradients at and beside Au and In. In our tests it moved some heavy elements' by next to nothing, and Bi's in Bi₂Se₃ by over half.", "The gradients are those of the magnetic state, whose order, uneven filling of the orbitals or slight distortion can give a site a gradient or an asymmetry that the structure's symmetry forbids.", "The line was fitted to shifts from −1.47 to +2.45 mm/s, so one outside that range may be further off."], "caution": "The crystal's structure or ground state is in some doubt; see the notes after the results.", "values": {"sites": {"Au": {"isomer_shift_mm_per_s": null, "quadrupole_splitting_mm_per_s": 0.53, "Vzz_1e21_V_per_m2": 4.97, "asymmetry": 0, "Vzz_axis": "along c", "contact_hyperfine_field_T": null}}}, "structure": {"cell": {"a": 3.74, "c": 12.656}, "sites": [["La", "1a", 0, 0, 0], ["La", "2g", 0, 0, 0.3492], ["Au", "1d", 0.5, 0.5, 0.5], ["In", "2h", 0.5, 0.5, 0.1754]], "relaxed_in": "r²SCAN", "starting_structure": "a calculated one from the Alexandria database"}, "ground_state": {"method": "r²SCAN", "program": "dft", "energy_above_hull_meV_per_atom": 40, "magnetic_order": "ferromagnetic", "kind_of_order_is_decided_in_this_method": false}, "notes_on_the_results": {"notes": ["The parameters are for atoms at rest. Velocities are for the γ ray of 77.3 keV. The splitting has the sign of eQVzz, for the ground level's tabulated quadrupole moment Q of +547 mb (Stone, IAEA, INDC(NDS)-0833, 2021).", "At Au the isomer shift comes out as +6.79 mm/s.", "At Au, a coarser mesh of k-points changes the quadrupole splitting by 0.06 mm/s.", "At Au the calculation gives a contact hyperfine field of −3.5 T, counted as positive along the crystal's net spin moment.", "By Löwdin's projections in the DFT code, Au's d orbitals hold 9.60 electrons, and dxy + dx²−y² − (dxz + dyz)/2 − dz² is −0.01, with z along the axis of Vzz. These counts move charge from anions to cations, so they compare only between sites with like neighbours, and to about 0.03 electron. A positive imbalance makes Vzz more positive, but uneven p orbitals, which aren't counted, often outweigh it.", "The isomer shift is against a source in Pt, from the density at the nucleus by a straight line that is fitted to the measured shifts of 12 sites. It misses those by nearly a fifth of their range, so the shift isn't given as a value.", "The remaining notes are on the crystal's structure and ground state.", "The magnetic order is undecided, since the lowest states are too close to rank with confidence. DFT often gives a metal weak moments that the real one lacks, so this one's may not be real."]}, "run_times": {"this_property": ["r²SCAN single point with electric field gradients (6 atoms, 2,312 k-points, spin-polarised): 3.7 min on 4 vCPUs (Intel Xeon).", "r²SCAN single point with electric field gradients on a coarser k-mesh as a check (6 atoms, 1,152 k-points, spin-polarised): 1.7 min on 4 vCPUs (Intel Xeon).", "r²SCAN single point (6 atoms, 484 k-points, spin-polarised): 60 s on 4 vCPUs (AMD EPYC).", "Together these used 25 vCPU-minutes."]}}